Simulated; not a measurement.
{"formula": "Pd3In", "space_group": "I4/mmm", "property": "electric field gradients and quadrupole couplings", "method": {"name": "r²SCAN", "program": "dft", "known_error": "In our tests on 74 crystals, 83 quadrupole couplings of various elements lay typically 10% from the measured ones, and within 25% four times in five, though small ones can be far off."}, "notes": ["The gradients are for atoms at rest. Vzz is the tensor's principal value of largest size. A coupling is the size of eQVzz/h, for the isotope's tabulated quadrupole moment Q (Stone, IAEA, INDC(NDS)-0833, 2021). A site's number counts its element's sites in the structure's order.", "Spin–orbit coupling is left out, which can move the gradients at and beside In. In our tests it moved some heavy elements' by next to nothing, and Bi's in Bi₂Se₃ by over half."], "caution": "Some of these results are doubtful; see the notes after them.", "structure": {"cell": {"a": 4.08, "c": 15.349}, "sites": [["Pd", "4c", 0, 0.5, 0], ["Pd", "4d", 0, 0.5, 0.25], ["Pd", "4e", 0, 0, 0.1261], ["In", "4e", 0, 0, 0.375]], "relaxed_in": "r²SCAN", "starting_structure": "a calculated one from the Materials Project"}, "values": {"sites": {"Pd1": {"Vzz_1e21_V_per_m2": null}, "Pd2": {"Vzz_1e21_V_per_m2": null}, "Pd3": {"Vzz_1e21_V_per_m2": null}, "In": {"Vzz_1e21_V_per_m2": -0.59, "asymmetry": 0.0, "Vzz_axis": "along c", "isotope": "115In", "quadrupole_coupling_size_MHz": 11.0, "highest_NQR_line_MHz": 1.84}}}, "ground_state": {"method": "r²SCAN", "program": "dft", "energy_above_hull_meV_per_atom": 0, "magnetic_order": "none"}, "notes_on_the_results": {"notes": ["In 10²¹ V/m², Vzz comes out as −5.86 (asymmetry 0.20) at Pd1, +4.66 (asymmetry 0.00) at Pd2 and −4.15 (asymmetry 0.00) at Pd3. That isn't given as a value, since it's what is left of large parts that cancel, on which our codes have disagreed.", "By Löwdin's projections, In's p orbital along the axis of Vzz holds 0.68 electrons, and the two across it 0.67 each on average. These counts move charge from anions to cations, so they compare only between sites with like neighbours, and to about 0.03 electron. So small an imbalance says little about the gradient."]}, "run_times": {"this_property": ["r²SCAN single point with electric field gradients (8 atoms, 3,087 k-points): 18 s on 16 vCPUs (Intel Xeon).", "r²SCAN single point with electric field gradients (8 atoms, 1,728 k-points): 24 s on 4 vCPUs (AMD EPYC).", "r²SCAN single point (8 atoms, 800 k-points): 29 s on 4 vCPUs (Intel Xeon).", "Together these used 8.3 vCPU-minutes."]}}